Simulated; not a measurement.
{"formula": "NaYZnCl6", "space_group": "P-31c", "property": "Bader charges", "method": {"name": "r²SCAN+rVV10, with Bader's analysis of the density", "program": "our DFT code", "known_error": "In our tests on over 100 crystals, our DFT code's and VASP's mean charges of an element differed by 0.01 e in the median, and by about 0.3 e at most, in perchlorates, where our DFT code's match a calculation with all the electrons."}, "notes": ["A Bader charge is not an oxidation state: in a salt it's usually smaller, and in an alloy it also counts how the atoms share the space.", "Our own script averages the atoms' charges, and gives any maximum of the density on a bond between two like atoms of a non-metal or metalloid to those atoms.", "The remaining notes are on the crystal's structure and ground state.", "The gap of a halide in r²SCAN+rVV10 is typically 25 to 35% too narrow, by our tests."], "structure": {"cell": {"a": 6.517, "c": 12.044}, "sites": [["Na", "2b", 0, 0, 0], ["Y", "2c", "1/3", "2/3", 0.25], ["Zn", "2d", "2/3", "1/3", 0.25], ["Cl", "12i", 0.0204, 0.3643, 0.6308]], "relaxed_in": "r²SCAN+rVV10", "starting_structure": "a calculated one from the Alexandria database"}, "values": {"mean_charges_e": {"Na": 0.89, "Y": 2.19, "Zn": 1.24, "Cl": -0.72}, "mean_basin_volumes_Å3": {"Na": 9.4, "Y": 13.9, "Zn": 10.3, "Cl": 31.2}}, "ground_state": {"method": "r²SCAN+rVV10", "program": "our DFT code", "energy_above_hull_meV_per_atom": 22, "magnetic_order": "none"}, "run_times": {"this_property": ["Our DFT code, r²SCAN+rVV10 single point with Bader charges (18 atoms, 108 k-points): 12 s on 16 vCPUs (Intel Xeon)."]}}